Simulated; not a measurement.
{"formula": "CaInF5", "space_group": "C2/c", "property": "point defect", "of": {"defect": "Sm on Ca's site"}, "method": {"name": "HSE06 supercell at one k-point, with the atoms held where r²SCAN left them after a search in PBEsol, and corrected for its size, with the 4f electrons of Sm held in the core, as many as Sm³⁺ has", "program": "VASP 6.6.1, with our DFT code for the band gap and the permittivities, and pydefect 0.10.1 for the correction", "known_error": "This sort of defect wasn't checked systematically, but donors' levels deeper than 0.1 eV were 0.3 eV from measured ones on average, and anion vacancies' 0.5 eV; any level at which the 4f shell of Sm gains or loses an electron is missing, and so is any charge that needs one."}, "notes": ["Charges from +1 to −1 were calculated, in a supercell of 70 atoms whose images lie 10.4 Å apart. There, at one mean-value k-point, away from Γ, VASP relaxed twelve defect structures with PBEsol, and then, with r²SCAN, the best at each charge that the defect held. A relaxation stops, often at its first step in the second functional, once it is predicted to gain under 4 meV more in the first or 8 meV in the second, and that gain is counted. One that runs out of steps may have up to 50 meV left. The size correction (after Kumagai and Oba) uses a static permittivity of 4.7 to 9.2 by axis.", "The 4f electrons of Sm are held in the core, so any band edge, level or trapping that they would bring is left out.", "This Sm has its usual valence at a charge of +1, so at −1 the last electrons may be trapped on the host's atoms beside it. Only the nearest neighbours are listed, so longer bonds may be left out.", "The remaining notes are on the crystal's structure and ground state.", "The gap of a halide in r²SCAN is typically 25 to 35% too narrow, by our tests."], "caution": "Some of these results are doubtful; see the notes after them.", "values": {"host_band_gap_eV": 7.37, "stable_charges": null, "transition_levels": [{"charges": "+1/-1", "above_valence_band_eV": null, "below_conduction_band_eV": null}]}, "structure": {"cell": {"a": 9.325, "b": 6.735, "c": 7.945, "beta": 115.2}, "sites": [["Ca", "4e", 0, 0.4613, 0.25], ["In", "4a", 0, 0, 0], ["F", "4e", 0, 0.1044, 0.25], ["F", "8f", 0.0122, 0.3052, 0.9661], ["F", "8f", 0.2397, 0.025, 0.6255]], "relaxed_in": "r²SCAN", "starting_structure": "a calculated one, made by putting other elements into a structure from the Materials Project or the Crystallography Open Database and relaxing it with the learned potential PET-OMat"}, "ground_state": {"method": "r²SCAN", "program": "our DFT code", "energy_above_hull_meV_per_atom": 32, "magnetic_order": "none"}, "notes_on_the_results": {"notes": ["VASP then ran HSE06 on three of the defect's structures and on the perfect cell, with the atoms held. Those are the states that were stable in r²SCAN or might become so, and the hybrid hasn't tested any other charge. The valence-band top is the perfect cell's highest level, moved by r²SCAN's step from its k-point to the true top, and the gap of 7.4 eV is HSE06's by our DFT code.", "As the Fermi level rises through the gap, the defect's charge seems to go from +1 to −1. (+1/−1) isn't settled: at a charge of 0, the study in r²SCAN, with self-interaction taken out, traps its electron, and the hybrid binds it less than that study does, and by under 0.6 eV if at all, on a structure from that study. Whatever that state's energy, the charges +1 and −1 cross 6.28 eV above the valence-band top and 1.09 eV below the conduction-band bottom, so the donor level is at least that deep. The charge of −1 may not be stable at all, since the state at a charge of 0 may lie lower.", "Counting from the valence-band top, the study from r²SCAN's energies, in the same gap, has (+1/0) at 5.60 eV; (0/−1) unsettled at 6.69 eV. That study's energy at a charge of 0 isn't plain r²SCAN's, whose self-interaction tends to spread a carrier. The trapped electron's energy is taken from its orbital, as calculated in the same structure without that carrier.", "At a charge of +1, it has 7 F at 2.21 to 2.40 Å, where Ca had 7 F at 2.20 to 2.53 Å. At a charge of −1, it has 7 F at 2.24 to 2.41 Å, where Ca had 7 F at 2.20 to 2.53 Å, and one F atom has moved 2.0 Å off its site.", "With self-interaction taken out, the study in r²SCAN traps an electron 1.77 eV from the conduction-band bottom, at a charge of 0. Methods can differ by half an eV or more on such a carrier, even on one structure.", "These further numbers aren't settled. A state at a charge of 0 isn't counted, since a carrier is bound less than in r²SCAN with its self-interaction taken out. If it is counted, then by HSE06's own states, at +1, 0 and −1, the metastable (+1/0) lies 0.49 eV below the conduction-band bottom.", "HSE06 often makes so wide a gap too narrow, by a few tenths of an eV or, in the widest, by over 2 eV, so levels may lie further from one edge or both than is given, and one just inside the true gap may be missed.", "Another form of this crystal is 1 meV per atom lower, so this one may be unstable to a distortion that this supercell can't hold."]}, "run_times": {"this_property": ["Our DFT code, r²SCAN single point (14 atoms, 48 k-points): 11 s on 4 vCPUs (Intel Xeon).", "Our DFT code, HSE06 single point with band energies (14 atoms, 30 k-points, bands at 2 k-points): 34 s on 16 vCPUs (AMD EPYC).", "Our DFT code, r²SCAN single point with band energies (14 atoms, 98 k-points, bands at 4 k-points): 17 s on 4 vCPUs (Intel Xeon).", "Our DFT code, r²SCAN DFPT Γ-point phonons, permittivity and Born charges with their ground state (14 atoms, 48 k-points, further k-points of its own for the field's response): 26 s on 16 vCPUs (AMD EPYC).", "pydefect, finite-size charge corrections, 21 runs: 2 to 4 s each on 4 vCPUs (Intel Xeon), summing to 45 s.", "Its runs, timed or not, include those on the perfect crystal, and the semilocal search for the defect's structures."]}}